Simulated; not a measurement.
{"formula": "Cs3Tb3PuS8", "space_group": "R-3m", "property": "electric field gradients and quadrupole couplings", "method": {"name": "r²SCAN+rVV10", "program": "our DFT code", "known_error": "In our tests on 74 crystals, none a known magnet or with a U, 83 quadrupole couplings lay typically 10% from the measured ones, but small ones can be far off, and in four salts with nearly degenerate d orbitals Fe's Mössbauer splittings were mostly 1.6 to 3 times too large."}, "notes": ["The gradients are for atoms at rest. Vzz is the tensor's principal value of largest size. A coupling is the size of eQVzz/h, for the isotope's tabulated quadrupole moment Q (Stone, IAEA, INDC(NDS)-0833, 2021). A site's number counts its element's sites in the structure's order.", "Spin–orbit coupling is left out, which can move the gradients at and beside Pu. In our tests it moved some heavy elements' by next to nothing, and Bi's in Bi₂Se₃ by over half.", "Any hyperfine field from the 4f moments of Tb is left out.", "The remaining notes are on the crystal's structure and ground state.", "Tb is calculated as trivalent, with its 4f electrons held in the core, so their moment and levels are left out. Its PAW file is pslibrary's, regenerated with an added f projector that was set by agreement with VASP.", "A partly filled 5f shell has several states in r²SCAN, and a calculation can end in one that is up to 0.1 eV per atom above the lowest, with another gap and another ranking of the magnetic orders.", "r²SCAN puts the filled 5f levels of plutonium too high and the empty ones too low, so the real gap may be much wider than r²SCAN's.", "The ground state's values with spin–orbit coupling are our DFT code's without it, plus the changes that VASP finds in r²SCAN, since our DFT code can't add it with our PAW files that hold 4f electrons in the core.", "r²SCAN+rVV10 can choose the wrong magnetic order, or give one to a crystal that really has none."], "caution": "Some of these results are doubtful; see the notes after them.", "values": {"sites": {"Cs": {"Vzz_1e21_V_per_m2": -15.2, "asymmetry": 0.44, "isotope": "133Cs", "quadrupole_coupling_size_MHz": 1.26, "highest_NQR_line_MHz": 0.265}, "Tb": {"Vzz_1e21_V_per_m2": null}, "Pu": {"Vzz_1e21_V_per_m2": null}, "S1": {"Vzz_1e21_V_per_m2": 0.143, "asymmetry": 0.75, "Vzz_axis": "at 52° to its shortest bond (to Tb)", "isotope": "33S", "quadrupole_coupling_size_MHz": 0.239, "highest_NQR_line_MHz": 0.13}, "S2": {"Vzz_1e21_V_per_m2": 1.47, "asymmetry": 0.2, "isotope": "33S", "quadrupole_coupling_size_MHz": 2.47, "highest_NQR_line_MHz": 1.24}}}, "structure": {"cell": {"a": 8.066, "c": 24.4}, "sites": [["Cs", "9d", 0.5, 0, 0.5], ["Tb", "9e", 0.5, 0, 0], ["Pu", "3a", 0, 0, 0], ["S", "6c", 0, 0, 0.2727], ["S", "18h", 0.1636, 0.8364, 0.0596]], "relaxed_in": "r²SCAN+rVV10", "starting_structure": "a calculated one from the Alexandria database"}, "ground_state": {"method": "r²SCAN+rVV10", "program": "our DFT code", "energy_above_hull_meV_per_atom": 9, "magnetic_order_without_4f_moments": "ferromagnetic", "kind_of_order_is_decided_in_this_method": false}, "notes_on_the_results": {"notes": ["In 10²¹ V/m², Vzz comes out as +5.73 (asymmetry 0.06) at Tb. That isn't given as a value, since the 4f electrons are frozen as a round shell, which leaves out their own gradient.", "In 10²¹ V/m², Vzz comes out as +19.6 (asymmetry 0.95) at Pu. That isn't given as a value, since the f shell may be partly filled, and this calculation can't be relied on for which of its orbitals are filled.", "By Löwdin's projections, S1's p orbital along the axis of Vzz holds 1.58 electrons, and the two across it 1.60 each on average; S2's p orbital along the axis of Vzz holds 1.54 electrons, and the two across it 1.57 each on average. These counts move charge from anions to cations, so they compare only between sites with like neighbours, and to about 0.03 electron. In our tests an imbalance of under 0.2 electron followed the gradient poorly.", "The gradients are those of the magnetic state, whose order, uneven filling of the orbitals or slight distortion can give a site a gradient or an asymmetry that the structure's symmetry forbids. Where it makes a site's atoms differ, the largest is given. Vzz runs from −0.74 to +1.47 at S2 and from +5.47 to +5.73 at Tb. An NQR line leaves out the hyperfine field of that order, which would split it.", "Where the asymmetry is near 1, Vzz's sign and axis say little.", "The remaining notes are on the crystal's structure and ground state.", "The ground state's moments on plutonium are the spins alone, without the orbital moments that spin–orbit coupling brings. The real moments on plutonium, and their order, may be quite different, or they may vanish.", "The magnetic order is undecided, since the lowest states are too close to rank with confidence.", "The gap depends on the order: in r²SCAN+rVV10 and on the same k-points, another state, with opposed spins and no net moment, has a gap that is 0.13 eV wider."]}, "run_times": {"this_property": ["Our DFT code, r²SCAN+rVV10 single point with electric field gradients (30 atoms, 50 k-points, spin-polarised): 3.2 min on 16 vCPUs (Intel Xeon).", "Our DFT code, r²SCAN+rVV10 single point (30 atoms, 50 k-points, spin-polarised): 4.9 min on 16 vCPUs (Intel Xeon).", "Together these used 2.1 vCPU-hours."]}}